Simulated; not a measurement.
{"formula": "Li4Ho3YS8", "space_group": "R-3m", "property": "refractive index and optical absorption", "method": {"name": "r²SCAN by independent particles, moved to HSE06's gap, without excitons, local fields, phonons or spin–orbit coupling", "program": "our DFT code", "known_error": "We have no test with 4f electrons held in the core, and in our tests on 54 other crystals with direct gaps over 1.2 eV, it missed the refractive index measured below the gap by 3% on average."}, "notes": ["The 4f electrons of Ho are held in the core, so every transition from or to them is missing, and the real crystal can absorb light below these onsets.", "The onsets share the error of HSE06's gap. In our tests on six semiconductors with 4f electrons in the core, HSE06's gap was narrower than the measured one, mostly an edge of absorption, by 0.35 eV on average and by up to 0.6.", "The remaining notes are on the crystal's structure and ground state.", "Ho is calculated as trivalent, with its 4f electrons held in the core, so their moment and levels are left out. Its PAW file is pslibrary's, regenerated with an added f projector that was set by agreement with VASP.", "The gap in r²SCAN is usually too narrow, but the 4f levels that are left out, above all Pr's and Tb's, can really lie inside a wide gap, and make the real one narrower still."], "structure": {"cell": {"a": 7.779, "c": 18.497}, "sites": [["Li", "3a", 0, 0, 0], ["Li", "9e", 0.5, 0, 0], ["Ho", "9d", 0.5, 0, 0.5], ["Y", "3b", 0, 0, 0.5], ["S", "6c", 0, 0, 0.2494], ["S", "18h", 0.166, 0.834, 0.0837]], "relaxed_in": "r²SCAN", "starting_structure": "a calculated one from the Alexandria database"}, "values": {"refractive_index_at_long_wavelengths": 2.32, "electronic_permittivity": 5.39, "refractive_index_at_589_nm": 2.44, "refractive_index_at_589_nm_by_polarisation": {"across c": 2.48, "along c": 2.36}, "birefringence_at_long_wavelengths": 0.094, "birefringence_at_589_nm": 0.115, "abbe_number": 15, "onset_of_direct_absorption_at_1_per_μm_eV": 3.89, "onset_above_band_gap_eV": 1.01, "onset_of_direct_absorption_at_10_per_μm_eV": 3.95, "direct_absorption_at_589_nm_per_μm": 0, "efficiency_of_an_ideal_solar_cell_0.5_μm_thick_by_direct_absorption_percent": 0.1}, "ground_state": {"method": "r²SCAN", "program": "our DFT code", "energy_above_hull_meV_per_atom": 0, "magnetic_order_without_4f_moments": "none"}, "notes_on_the_results": {"notes": ["Every transition is moved up by 0.52 eV, which makes the least direct gap 2.89 eV, as in HSE06. That is also its band gap, to within 0.02 eV. The calculated cell is nearly 4 copies of a smaller one, whose bands it folds together, so the least direct gap here may be an indirect gap of that smaller cell.", "The transition across r²SCAN's least direct gap, at Γ in this cell's folded zone, is forbidden or nearly so: its Kane energy 2|p|²/m is under 0.01 eV. The first transition at that point whose mean Kane energy is 1 eV or more lies 1.04 eV higher.", "Direct absorption that is under 1 per μm, but can still matter in a thick piece, begins at the least direct gap of 2.89 eV.", "The polarisations' onsets lie close together: their spread, from where one reaches 1 per μm to where all do, is 0.02 eV.", "Up to 10 eV, the mean ε₂, smoothed by 0.1 eV, has peaks of 9.7 at 4.6 eV and 9.8 at 7.0 eV.", "Sunlight (AM1.5G) offers 2.6 mA/cm² above the band gap of 2.88 eV, of which a film 500 nm thick on a mirror, with no reflection at its front, absorbs 0.0. With only the radiative loss of a perfect absorber with that gap, a film's efficiency would be 0.1%."]}, "run_times": {"this_property": ["Our DFT code, HSE06 single point with band energies (16 atoms, 3×3×3 k-mesh, bands at 3 k-points): 2.5 min on 16 vCPUs (Intel Xeon).", "Our DFT code, r²SCAN single point with independent-particle optics (16 atoms, 4×4×4 k-mesh, 135 bands, k·p interpolation between the k-points): 97 s on 4 vCPUs (Intel Xeon).", "Our DFT code, r²SCAN single point with independent-particle optics (16 atoms, 4×4×4 k-mesh, 1 k-point for the optics, 46 empty bands): 23 s on 4 vCPUs (Intel Xeon).", "Together these used 48 vCPU-minutes."]}}